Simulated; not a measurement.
{"formula": "TlBi3F10", "space_group": "Fm-3m", "property": "refractive index and optical absorption", "method": {"name": "r²SCAN by independent particles, moved to HSE06's gap, without excitons, local fields, phonons or spin–orbit coupling", "program": "dft", "known_error": "In our tests on 54 crystals with direct gaps over 1.2 eV, it missed the refractive index measured below the gap by 3% on average, while Abbe numbers were about a quarter too high, and absorption near the edge was often only half the measured."}, "notes": ["The onsets share the error of HSE06's gap. In our tests on ten halides of Tl or Pb, HSE06 without spin–orbit coupling missed the measured gap by 0.3 eV on average, either way.", "In our tests on five halides of Tl or Pb, HSE06's gap with the coupling was 0.4 to 1.0 eV narrower than the measured one.", "Coordinates of k are in the reciprocal axes of the conventional cell.", "The remaining notes are on the crystal's structure and ground state.", "Without spin–orbit coupling, the gap in r²SCAN of a compound of Pb, Bi or Po can be far wider than the real one, as it is in PbTe and Bi₂Te₃.", "With spin–orbit coupling a gap in r²SCAN is usually too narrow, so it needn't be nearer the real one than the gap without."], "caution": "Some of these results are doubtful; see the notes after them.", "values": {"refractive_index_at_long_wavelengths": 1.82, "electronic_permittivity": 3.32, "refractive_index_at_589_nm": 1.85, "abbe_number": 36, "onset_of_direct_absorption_at_1_per_μm_eV": 5.83, "onset_above_band_gap_eV": 0.07, "onset_of_direct_absorption_at_10_per_μm_eV": 5.88, "direct_absorption_at_589_nm_per_μm": 0, "efficiency_of_an_ideal_solar_cell_0.5_μm_thick_by_direct_absorption_percent": 0.0}, "structure": {"cell": {"a": 12.036}, "sites": [["Tl", "8c", 0.25, 0.25, 0.25], ["Bi", "24e", 0.2588, 0, 0], ["F", "32f", 0.3862, 0.3862, 0.3862], ["F", "48h", 0, 0.1639, 0.1639]], "relaxed_in": "r²SCAN", "starting_structure": "a calculated one from the Materials Project"}, "ground_state": {"method": "r²SCAN", "program": "dft", "energy_above_hull_meV_per_atom": 0, "magnetic_order": "none"}, "notes_on_the_results": {"notes": ["Every transition is moved up by 0.79 eV, which makes the least direct gap 5.83 eV, as in HSE06. The band gap in HSE06 is 5.76 eV, and without phonons nothing is absorbed between the two.", "The transition across r²SCAN's least direct gap, at a point near k = (0.13, 0.13, 0.13), is allowed: its Kane energy 2|p|²/m is 2.06 eV, as a mean over polarisations. That is summed over the 2 transitions within about 0.03 eV of the lowest. Another strong transition lies only 0.13 eV higher, and isn't counted.", "Up to 13 eV, the mean ε₂, smoothed by 0.1 eV, has peaks of 6.0 at 6.9 eV and 6.5 at 8.6 eV.", "Spin–orbit coupling, which is left out, narrows the least direct gap by 0.93 eV, and may move the onsets by as much."]}, "run_times": {"this_property": ["HSE06 single point with band energies (28 atoms, 16 k-points, bands at 4 k-points): 36 s on 16 vCPUs (Intel Xeon).", "r²SCAN single point with independent-particle optics (28 atoms, 4×4×4 k-mesh, 218 bands, k·p interpolation between the k-points): 1.8 min on 4 vCPUs (Intel Xeon).", "r²SCAN single point with independent-particle optics (28 atoms, 4×4×4 k-mesh, 1 k-point for the optics, 56 empty bands): 39 s on 4 vCPUs (Intel Xeon).", "Together these used 19 vCPU-minutes."]}}